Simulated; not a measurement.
{"material": "amorphous SiO₂/largely crystalline HfO₂ with an oxide layer of Pr", "family": "dipole layers between amorphous silica and largely crystalline hafnia", "design": {"dopant": "Pr", "codopant": null, "share": 50}, "added_cations_1e14_per_cm2": {"Pr": 7.26}, "method": "Learned potentials made this structure. NEP89 quenched the two films, and PET-MAD relaxed them, and then, with every mass set to 25 u, melted the middle of the stack at 5000 K, held it at 3200 K for 4.5 ps, cooled it to 1400 K in 9 ps and then to 100 K, and relaxed it. r²SCAN in our DFT code at 500 eV (PAW, Γ point, dipole correction) then relaxed it for up to 12 steps, towards 0.12 eV/Å. Atoms tagged 0 stayed where the potentials put them, and those tagged 2 moved as one body. The undoped stacks' and crystalline oxides' values were calculated beforehand in our DFT code, with the same PAW files. A threshold shift is the vacuum step of a blank, which is the same stack with a layer of HfO₂, less this stack's. The learned potential is poor for open 4f shells, so it melted La in place of Pr, and only the DFT relaxation tells the two apart. There Pr is trivalent, with its 4f electrons held in the core, so their levels are left out of the gap.", "check_against_measurements": "This method missed its check: for six elements, differences between mean shifts were 0.32 V off, where 0.25 was allowed and predicting no change gives 0.44. That supports a large change's direction, and not its size. The other quantities are unchecked. No measured shift was compared for Pr.", "limits": "There is no silicon channel, gate metal or fixed charge, and the layer was put at the interface by hand. The potentials have no explicit long-range electrostatics. PET-MAD's energies favour large dipoles more than r²SCAN's do, so it probably exaggerates differences between layers. The slab's free faces can set its gap. The melt's height is fixed by an assumed volume for each oxide, which the added thickness mostly repeats.", "note": "This is one small glass. Its step scatters from glass to glass by 0.6 to 1.2 V, depending on the layer, so only the mean of many is a prediction. A state's shares are as our DFT code divides it among the atoms, and another division would give other shares.", "caution": "Some of these results are doubtful; see the notes after them.", "zero_of_the_shifts": "The blank only adds HfO₂ to HfO₂, which should shift nothing, yet its vacuum step lies 0.26 ± 0.05 V from that of the stack with no layer, for an unknown cause. So the zero of these shifts is unsure by about that much, and those from the blank were mostly more negative than the measured ones.", "threshold_shift_of_all_cells_V": {"mean": -0.682, "standard_error": 0.071, "cells": 128, "mean_from_the_stack_with_no_layer": -0.417}, "r2SCAN": {"vacuum_step_hafnia_less_silica_eV": -1.593, "slab_gap_eV": 4.107, "highest_filled_state_shares": {"Si": 0.04, "O": 0.95, "Hf": 0.0, "Pr": 0.01}, "lowest_empty_state_shares": {"Si": 0.01, "O": 0.5, "Hf": 0.2, "Pr": 0.29}, "threshold_shift_V": -0.809, "largest_force_left_eV_per_angstrom": 0.074, "dopants": {"Pr": {"effective_coordination_number": 5.35, "oxygen_bond_angstrom": 2.394, "share_of_its_oxygens_on_Si": 0.41, "share_of_its_oxygens_on_Hf": 0.71}}, "Si_O_Si_bridges": 41, "oxygens_on_one_Si": 14, "O_O_bonds": 0}, "structure_from_the_learned_potentials": {"cell_angstrom": [10.5, 10.5, 30.0], "elements": "Si O O O O O Si Si Si O O Si O O O O Si O Si O O Si Si O O O Si O O Si O O Si Si O Si O Si O O Si Si Si O O O O O Si O O O O O O O O O Si O O O Si O Si O Si O O O Si O Hf Hf Hf O O O O O O O O O O O O Hf Hf Hf O O Hf Hf Hf O Hf Hf O Hf Hf O O O O O Hf O O O Hf Hf O Hf O O O Hf O Hf O O O O O O O O Hf O O O O O O Hf Hf Hf O Hf O O O O O Pr Pr O O O Pr Pr O O Pr O O Pr O O O Pr O Pr", "tags": "11100010111010010101100000010100011110001100100101010010101101101001010122221122211221111112112221212121112211112111221221111222221221212221112211111111111111111111", "positions_angstrom": [[1.238, 7.906, 13.194], [9.002, 4.993, 10.062], [4.036, 0.027, 10.005], [1.648, 9.165, 5.853], [3.771, 7.743, 5.475], [7.476, 1.032, 6.116], [3.722, 2.954, 13.948], [8.667, 5.42, 8.529], [5.374, 6.344, 15.525], [0.992, 1.438, 12.352], [6.855, 3.666, 10.84], [5.131, 8.196, 6.262], [1.696, 9.31, 13.79], [7.151, 5.95, 8.41], [3.136, 3.356, 7.419], [5.227, 7.385, 12.102], [9.757, 3.975, 6.507], [5.289, 5.143, 16.698], [4.71, 3.02, 7.391], [4.318, 2.795, 11.24], [2.175, 3.939, 9.871], [0.182, 9.459, 6.469], [2.316, 7.725, 6.172], [6.136, 0.165, 8.139], [9.752, 8.157, 6.132], [8.655, 4.036, 7.696], [6.038, 0.501, 6.579], [2.45, 7.342, 12.286], [9.465, 2.635, 5.702], [3.147, 3.94, 11.23], [4.958, 1.707, 6.453], [1.26, 6.576, 5.752], [10.224, 6.617, 6.317], [3.804, 6.92, 11.515], [3.862, 1.388, 13.585], [5.712, 2.636, 10.391], [9.205, 2.488, 11.219], [5.891, 5.716, 7.421], [1.317, 1.88, 8.72], [0.708, 3.971, 7.224], [5.593, 10.426, 9.669], [8.444, 3.948, 11.204], [0.189, 0.71, 8.879], [9.818, 6.382, 7.888], [9.058, 0.199, 12.599], [0.458, 9.828, 8.045], [9.933, 0.17, 5.754], [6.309, 1.151, 10.598], [9.016, 1.282, 6.47], [2.733, 3.754, 12.85], [6.062, 6.858, 6.247], [10.388, 0.279, 10.377], [9.345, 1.273, 8.09], [4.539, 5.926, 8.312], [3.564, 7.682, 10.111], [2.402, 7.455, 7.782], [10.313, 8.179, 12.374], [9.585, 5.311, 5.579], [10.071, 1.199, 11.706], [3.88, 5.36, 11.225], [4.741, 8.423, 7.833], [5.498, 9.86, 12.77], [9.066, 9.089, 12.956], [5.104, 2.772, 8.935], [6.183, 8.692, 11.894], [5.697, 9.625, 5.756], [1.774, 3.389, 8.289], [0.864, 6.851, 14.366], [5.662, 4.224, 6.821], [6.867, 6.392, 14.93], [3.788, 7.325, 8.589], [6.279, 9.085, 10.317], [4.381, 4.583, 24.085], [7.881, 9.836, 24.103], [6.131, 1.919, 22.988], [7.881, 0.804, 22.711], [2.484, 7.387, 20.873], [9.693, 10.041, 20.267], [6.133, 8.541, 24.472], [4.382, 3.33, 22.5], [7.885, 8.585, 22.518], [9.712, 10.343, 17.178], [4.197, 7.701, 18.935], [6.129, 5.73, 24.517], [6.128, 0.484, 24.524], [6.096, 2.114, 20.831], [6.133, 7.544, 20.856], [2.409, 6.602, 18.989], [6.086, 0.98, 19.135], [5.406, 3.016, 16.343], [7.598, 10.203, 18.7], [4.381, 0.803, 22.703], [0.894, 8.994, 20.546], [9.641, 6.494, 18.897], [4.381, 9.837, 24.1], [0.881, 0.804, 22.704], [0.881, 4.584, 24.09], [7.779, 8.834, 20.439], [4.384, 8.583, 22.516], [8.997, 3.63, 17.013], [7.88, 4.583, 24.088], [2.824, 2.341, 20.81], [2.631, 0.487, 24.521], [10.35, 2.502, 18.079], [9.514, 2.147, 20.763], [3.999, 6.234, 14.728], [2.633, 7.173, 22.997], [9.628, 3.291, 24.463], [9.504, 4.877, 20.345], [0.783, 7.953, 18.858], [4.358, 9.031, 20.478], [3.97, 8.891, 17.184], [9.634, 8.543, 24.474], [8.006, 3.596, 20.398], [9.564, 7.521, 20.813], [2.658, 10.012, 16.435], [7.882, 6.058, 22.705], [9.63, 1.922, 22.992], [7.774, 2.29, 18.724], [9.633, 7.174, 22.998], [2.633, 5.732, 24.518], [6.089, 10.083, 20.71], [10.145, 4.517, 15.708], [9.536, 7.238, 16.888], [3.435, 4.92, 19.507], [2.632, 3.292, 24.456], [0.877, 3.331, 22.506], [9.632, 0.486, 24.525], [2.631, 1.92, 22.986], [7.881, 3.331, 22.503], [2.609, 7.264, 17.035], [9.631, 5.732, 24.518], [0.883, 6.056, 22.704], [0.884, 5.361, 18.444], [0.882, 8.582, 22.516], [9.329, 0.897, 18.817], [0.881, 9.838, 24.099], [6.132, 7.174, 22.996], [6.13, 3.289, 24.457], [4.46, 3.408, 20.351], [7.839, 7.618, 18.824], [5.78, 1.072, 15.95], [4.383, 6.056, 22.699], [2.631, 8.544, 24.47], [4.982, 2.648, 18.42], [0.759, 8.954, 16.116], [6.331, 1.222, 13.754], [4.684, 10.145, 18.586], [2.583, 9.972, 20.404], [8.239, 5.008, 18.198], [7.882, 8.772, 16.656], [0.953, 3.495, 20.045], [7.39, 3.197, 15.987], [3.278, 3.253, 15.498], [6.02, 6.119, 18.797], [5.325, 3.321, 14.154], [8.592, 4.586, 12.641], [2.06, 5.298, 15.699], [7.708, 8.375, 12.396], [6.223, 4.603, 20.409], [5.489, 7.819, 16.404], [8.97, 6.003, 14.291], [9.044, 8.904, 14.559], [2.876, 0.101, 12.038]]}, "structure_after_r2SCAN": {"cell_angstrom": [10.5, 10.5, 30.0], "elements": "Si O O O O O Si Si Si O O Si O O O O Si O Si O O Si Si O O O Si O O Si O O Si Si O Si O Si O O Si Si Si O O O O O Si O O O O O O O O O Si O O O Si O Si O Si O O O Si O Hf Hf Hf O O O O O O O O O O O O Hf Hf Hf O O Hf Hf Hf O Hf Hf O Hf Hf O O O O O Hf O O O Hf Hf O Hf O O O Hf O Hf O O O O O O O O Hf O O O O O O Hf Hf Hf O Hf O O O O O Pr Pr O O O Pr Pr O O Pr O O Pr O O O Pr O Pr", "tags": "11100010111010010101100000010100011110001100100101010010101101101001010122221122211221111112112221212121112211112111221221111222221221212221112211111111111111111111", "positions_angstrom": [[1.067, 8.003, 13.062], [8.987, 5.047, 10.07], [3.959, 0.134, 9.982], [1.648, 9.165, 5.853], [3.771, 7.743, 5.475], [7.476, 1.032, 6.116], [3.493, 3.145, 13.897], [8.667, 5.42, 8.529], [5.119, 6.711, 15.391], [0.892, 1.545, 12.4], [6.815, 3.729, 10.861], [5.131, 8.196, 6.262], [1.602, 9.387, 13.643], [7.151, 5.95, 8.41], [3.136, 3.356, 7.419], [5.007, 7.582, 12.193], [9.757, 3.975, 6.507], [5.063, 5.503, 16.564], [4.71, 3.02, 7.391], [4.28, 2.892, 11.238], [2.15, 3.999, 9.829], [0.182, 9.459, 6.469], [2.316, 7.725, 6.172], [6.136, 0.165, 8.139], [9.752, 8.157, 6.132], [8.655, 4.036, 7.696], [6.038, 0.501, 6.579], [2.207, 7.317, 12.15], [9.465, 2.635, 5.702], [3.101, 4.036, 11.183], [4.958, 1.707, 6.453], [1.26, 6.576, 5.752], [10.224, 6.617, 6.317], [3.667, 6.998, 11.522], [3.703, 1.569, 13.618], [5.681, 2.697, 10.399], [9.184, 2.595, 11.175], [5.891, 5.716, 7.421], [1.317, 1.88, 8.72], [0.708, 3.971, 7.224], [5.516, 10.502, 9.662], [8.402, 4.034, 11.216], [0.189, 0.71, 8.879], [9.818, 6.382, 7.888], [8.919, 0.33, 12.503], [0.458, 9.828, 8.045], [9.933, 0.17, 5.754], [6.256, 1.208, 10.611], [9.016, 1.282, 6.47], [2.546, 3.863, 12.74], [6.062, 6.858, 6.247], [10.401, 0.34, 10.396], [9.345, 1.273, 8.09], [4.539, 5.926, 8.312], [3.531, 7.727, 10.092], [2.402, 7.455, 7.782], [10.136, 8.318, 12.266], [9.585, 5.311, 5.579], [10.012, 1.299, 11.682], [3.858, 5.444, 11.224], [4.741, 8.423, 7.833], [5.41, 10.049, 12.822], [8.903, 9.232, 12.862], [5.104, 2.772, 8.935], [6.015, 8.839, 11.94], [5.697, 9.625, 5.756], [1.774, 3.389, 8.289], [0.616, 7.027, 14.279], [5.662, 4.224, 6.821], [6.636, 6.823, 14.854], [3.788, 7.325, 8.589], [6.135, 9.157, 10.354], [4.024, 5.027, 23.892], [7.524, 10.279, 23.911], [5.774, 2.362, 22.796], [7.524, 1.247, 22.518], [2.101, 7.771, 20.691], [9.37, 10.437, 20.054], [5.775, 8.985, 24.28], [4.025, 3.774, 22.308], [7.528, 9.029, 22.325], [9.366, 10.6, 16.953], [3.844, 8.14, 18.769], [5.772, 6.174, 24.325], [5.77, 0.928, 24.332], [5.756, 2.52, 20.617], [5.772, 7.98, 20.663], [2.088, 6.988, 18.823], [5.767, 1.373, 18.902], [5.184, 3.404, 16.224], [7.249, 10.535, 18.48], [4.024, 1.246, 22.51], [0.56, 9.371, 20.344], [9.307, 6.84, 18.753], [4.023, 10.281, 23.907], [0.523, 1.248, 22.511], [0.524, 5.028, 23.898], [7.436, 9.23, 20.237], [4.026, 9.026, 22.324], [8.694, 3.975, 16.892], [7.522, 5.026, 23.896], [2.48, 2.788, 20.626], [2.274, 0.931, 24.328], [10.049, 2.822, 17.914], [9.149, 2.556, 20.58], [3.755, 6.516, 14.589], [2.275, 7.617, 22.805], [9.27, 3.735, 24.271], [9.178, 5.279, 20.226], [0.439, 8.316, 18.649], [4.037, 9.481, 20.294], [3.636, 9.301, 17.022], [9.277, 8.987, 24.281], [7.667, 3.999, 20.178], [9.219, 7.936, 20.63], [2.252, 10.376, 16.38], [7.524, 6.502, 22.512], [9.273, 2.365, 22.8], [7.468, 2.641, 18.485], [9.275, 7.618, 22.806], [2.276, 6.175, 24.326], [5.777, 10.513, 20.515], [9.916, 4.824, 15.638], [9.215, 7.466, 16.736], [3.228, 5.368, 19.252], [2.275, 3.735, 24.263], [0.519, 3.775, 22.314], [9.275, 0.93, 24.332], [2.274, 2.364, 22.794], [7.523, 3.775, 22.311], [2.299, 7.596, 16.855], [9.274, 6.175, 24.326], [0.525, 6.5, 22.512], [0.582, 5.698, 18.322], [0.524, 9.025, 22.324], [8.997, 1.197, 18.551], [0.524, 10.282, 23.907], [5.774, 7.617, 22.804], [5.773, 3.733, 24.265], [4.138, 3.813, 20.157], [7.503, 7.965, 18.645], [5.636, 1.414, 15.988], [4.025, 6.5, 22.507], [2.274, 8.987, 24.278], [4.678, 3.059, 18.24], [0.445, 9.146, 15.966], [6.146, 1.516, 13.754], [4.324, 10.572, 18.419], [2.234, 10.365, 20.232], [7.88, 5.306, 18.124], [7.552, 9.023, 16.472], [0.557, 3.834, 19.866], [7.164, 3.589, 15.753], [3.046, 3.53, 15.422], [5.641, 6.521, 18.669], [5.082, 3.577, 14.059], [8.507, 4.684, 12.649], [1.81, 5.562, 15.646], [7.549, 8.468, 12.382], [5.89, 5.007, 20.27], [5.16, 8.185, 16.269], [8.738, 6.254, 14.214], [8.901, 9.07, 14.467], [2.788, 0.254, 12.037]]}, "notes_on_the_results": {"known_limit": "Where our DFT code holds a lanthanide's 4f shell in the core, it uses pslibrary's PAW files with an added f projector. That projector was set by agreement with VASP, so a repeat in VASP isn't wholly independent. "}, "run_times": ["melt and quench of 2 cells with the learned potential PET-MAD, 64 runs (164 atoms): 1,977 to 4,476 s each on 4 vCPUs (AMD EPYC, Intel Xeon).", "r²SCAN relaxation in our DFT code, 128 runs (164 atoms): 141 to 1,120 s each on 16 vCPUs (AMD EPYC, Intel Xeon).", "HSE06 single point in our DFT code, 4 runs (164 atoms): 504 to 854 s each on 16 vCPUs (AMD EPYC, Intel Xeon)."]}